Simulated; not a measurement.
{"formula": "HfPtSi2", "space_group": "Cmcm", "property": "plasma frequency and Fermi velocity", "method": {"name": "r²SCAN", "program": "The DFT code and BoltzTraP2 26.3.1", "known_error": "In our tests on 28 metals, its plasma frequencies missed the measured ones by 13% in the median and were mostly too high, most of all in the magnets Fe and FeSn, at 1.7 and 2.6 times the measured."}, "notes": ["BoltzTraP2 interpolated the bands from 1770 irreducible k-points. The sums over the Fermi surface are at 300 K, without spin–orbit coupling. The plasma frequency is Drude's, unscreened. All electrons are taken to have one mean free path λ, which isn't calculated. Correlations that make electrons heavier are left out."], "values": {"plasma_frequency_eV": 3.36, "rms_fermi_velocity_1e5_m_per_s": 6.7, "resistivity_times_mean_free_path_1e-16_ohm_m2": 31.2, "lowest_plasma_frequency_eV": 2.63, "highest_plasma_frequency_eV": 3.76, "resistivity_times_mean_free_path_along_best_axis_1e-16_ohm_m2": 24.9, "resistivity_times_mean_free_path_along_worst_axis_1e-16_ohm_m2": 49.4}, "structure": {"cell": {"a": 3.705, "b": 17.895, "c": 3.894}, "sites": [["Hf", "4c", 0, 0.0795, 0.25], ["Pt", "4c", 0, 0.3335, 0.25], ["Si", "4c", 0, 0.4642, 0.25], ["Si", "4c", 0, 0.7467, 0.25]], "relaxed_in": "r²SCAN", "starting_structure": "a calculated one from the Alexandria database"}, "ground_state": {"method": "r²SCAN", "program": "dft", "energy_above_hull_meV_per_atom": 94, "magnetic_order": "none"}, "notes_on_the_results": {"notes": ["The plasma frequency is 3.76 eV along a, 3.57 along c and 2.63 along b, with a root mean square of 3.36. On their own k-mesh, these sums have 0.16 states per eV and atom at the Fermi level.", "The resistivity times λ is 24.9 × 10⁻¹⁶ Ω m² along a, 28.0 along c and 49.4 along b, with a harmonic mean of 31.2."]}, "run_times": {"this_property": ["r²SCAN single point with band energies (8 atoms, 384 k-points, bands at 112 k-points): 28 s on 4 vCPUs (Intel Xeon).", "r²SCAN single point with band energies, 6 runs (8 atoms, 384 k-points): from 8 s (bands at 709 k-points) to 30 s (bands at 1,770 k-points) on 16 vCPUs, summing to 91 s.", "BoltzTraP2, band interpolation and Boltzmann transport, 4 runs (8 atoms): from 5 s (3 bands, 112 irreducible k-points) to 17 s (4 bands, 1,770 irreducible k-points) on 4 vCPUs (AMD EPYC), summing to 36 s.", "Together these used 29 vCPU-minutes."]}}